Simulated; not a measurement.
{"step": "Al(Me-amd)(CH3)* → Al(Me-amd)* + CH3*", "abbreviations": {"Me-amd": "N,N'-dimethylacetamidinate, C4H9N2"}, "face": "RuAl(110)", "about": "Part of a network of reactions for the thermal atomic layer deposition of RuAl on itself. The slab was cut from the crystal at rev-vdW-DF2's lattice (a = 2.993 Å), and is 6.3 Å thick, with its lowest 50% of atoms held and Al and Ru outermost. In rev-vdW-DF2 its surface energy is 42% above that of the lowest face that was tried, (100), at chemical potentials midway between those of the film's equilibria with its two neighbouring solids. In rev-vdW-DF2's tests of this slab with Cl, CO and an adatom, a finer k-mesh than the energies' moved an energy of adsorption by up to 0.007 eV (0.4%), a wider cell (where the site was the same) by 0.01 eV (0.6%), and more held layers by 0.05 eV (2.7%), where the percentages are of those energies' mean size. The clean slab has no moment in rev-vdW-DF2, but r²SCAN+rVV10 has a magnetic state that is 1 meV an atom lower, which isn't used.", "method": "Plane-wave PAW DFT in our DFT code. rev-vdW-DF2 made the structures and vibrations, from starts that learned potentials proposed, and r²SCAN+rVV10, optB88-vdW and RPBE are single points on those structures. optB88-vdW is close kin to rev-vdW-DF2, so their agreement shows little, and RPBE has no dispersion, so it binds large fragments too weakly. A star marks what is adsorbed. Each fragment is alone in its cell on a clean face, where a film that grows is crowded and rough. Energies are electronic, with no zero-point energy unless they say so. The slab is Al32Ru32, with its lowest 32 atoms held, in a cell of 1.01 nm² by 25 Å, with a dipole correction. Its k-mesh is 2×2 shifted for structures and 3×3 for energies, which are extrapolated from a Gaussian smearing of 0.2 eV. Each energy had a search for lower electronic states. rev-vdW-DF2's also tested for a magnet, and the other methods have spin only where it found one. Wavenumbers are with the slab held still, so by the reduced mass the stretch of a bond to one of its atoms is too low, by up to about half where that atom is much the lighter. Reactants and products are each at their lowest found, and apart, from runs that aren't among those timed here. Atoms count as bonded within 1.22 times the sum of their covalent radii plus 0.1 Å, and hollows of different stacking aren't told apart.", "search": "The learned potential PET-MAD began 18 scans and 40 guesses with the bonds half made, and refined the lowest, which it also tried at 24 other places. Another learned potential climbed from 32 copies of the lowest tops. DFT tried 1 of the lowest paths, and a lower one may exist. Moves between sites and conformers are taken to be faster than the step. One calculator jumped between all these structures, which is the likely cause of any warning on its trajectory's energy.", "known_errors": ["Against 15 barriers of small molecules on Ru, Rh, Ir and NiAl, derived from measurements (three are those of functionals that match molecular beams, one of them RPBE), the mean absolute error was 0.41 eV (46% of the mean size) in rev-vdW-DF2, 0.50 (55%) in r²SCAN+rVV10, 0.35 (39%) in optB88-vdW and 0.16 (18%) in RPBE. On average rev-vdW-DF2 put the 7 from the gas 0.56 eV (77%) too low, the 5 splittings on the surface 0.29 eV (31%) too low and the 3 recombinations 0.28 eV (22%) too high. In rev-vdW-DF2, 29 differences between them of over 0.2 eV (0.87 on average) were 58% off, and 86% had the right sign. So rev-vdW-DF2 missed our pass mark (0.2 eV and 25%, with differences under 50% off and 85% right in sign). RPBE met it. Trends between faces are barely tested. No measured case had a halogen, a precursor or a large ligand, or was on Mo or a silicide.", "In all 26 whole reactions that were checked against tabulated enthalpies (of metal halides, carbonyls and RuO₄), all four methods put the way from the gaseous precursor to the film too far uphill, by a mean 1.6 to 1.9 eV a molecule (47% to 57% of the mean size). Their spread doesn't show this error, and how it's shared among the steps is unknown.", "A random 162 steps were searched again on PET-MAD alone, about three times as hard and from another seed. In rev-vdW-DF2 its top was over 0.1 eV lower (about 14% of a typical barrier) in 24, and that much higher in 11. Only 10 of the lower ones were converged saddles that lead to the products, and those were at most 0.5 eV lower.", "As a test of the program alone, VASP made r²SCAN+rVV10 single points on the same structures for 1099 steps of smaller fragments without spin. Its barriers differed from our DFT code's by a mean 0.004 eV (0.6% of their mean size), and by at most 0.03."], "outcome": "The top is a saddle that was converged on DFT's forces, with a negative curvature along its mode. DFT relaxations from its two sides gave the structures before and after it. Those could stop at 0.05 eV/Å, so either may be a shelf and no true minimum.", "top_above_the_reactants_eV": {"rev-vdW-DF2": 0.11, "r²SCAN+rVV10": 0.09, "optB88-vdW": 0.16, "RPBE": -0.21, "range": "0.37 eV, 260% of their mean size (0.07 eV without RPBE)"}, "reaction_energy_eV": {"rev-vdW-DF2": 0.0, "r²SCAN+rVV10": -0.07, "optB88-vdW": 0.13, "RPBE": -0.34, "range": "0.47 eV, 348% of their mean size (0.20 eV without RPBE)", "signs": "differ"}, "rates": {"about": "By transition-state theory, at kT/h over the highest in free energy of the top and the two sides, with no tunnelling, diffusion or count of equivalent paths. Where two fragments meet, a constant is per site, and is to be multiplied by both coverages. The adsorbate's atoms vibrate harmonically on a rigid slab, with imaginary modes and those under 50 cm⁻¹ raised to that, which understates the entropy of what is loosely bound.", "°C": [200, 300, 400], "forward": {"rev-vdW-DF2_zero_point_change_to_the_top_eV": -0.02, "rev-vdW-DF2_prefactor_over_the_top_at_300_°C_per_s": "5.6e+12", "log10_rate_constant_per_s": {"rev-vdW-DF2": [11.8, 11.9, 12.1], "r²SCAN+rVV10": [12.0, 12.2, 12.3], "optB88-vdW": [11.2, 11.5, 11.7], "RPBE": [13.0, 13.1, 13.1], "range": [1.8, 1.6, 1.4], "range_without_RPBE": [0.8, 0.7, 0.6]}}, "backward": {"rev-vdW-DF2_zero_point_change_to_the_top_eV": 0.03, "rev-vdW-DF2_prefactor_over_the_top_at_300_°C_per_s": "4.8e+12", "log10_rate_constant_per_s": {"rev-vdW-DF2": [11.2, 11.4, 11.6], "r²SCAN+rVV10": [10.7, 11.0, 11.3], "optB88-vdW": [12.0, 12.1, 12.2], "RPBE": [8.8, 9.6, 10.1], "range": [3.2, 2.5, 2.1], "range_without_RPBE": [1.3, 1.1, 0.9]}}}, "in_rev-vdW-DF2": {"apart": {"Al(Me-amd)(CH3)*": "Al to 2 Al and 2 Ru; N to 1 Ru", "Al(Me-amd)*": "Al to 2 Al and 2 Ru", "CH3*": "C to 1 Al and 2 Ru"}, "along_the_path": {"before": {"eV_against_the_top_on_the_structures_mesh": -0.03, "parting_Al1–C2_Å": 2.16, "bonded": "Al to 2 Al and 2 Ru; C to 1 Ru"}, "top": {"eV_against_the_top_on_the_structures_mesh": 0.0, "parting_Al1–C2_Å": 2.39, "bonded": "Al to 2 Al and 2 Ru; C to 1 Ru"}, "after": {"eV_against_the_top_on_the_structures_mesh": -0.17, "parting_Al1–C2_Å": 2.99, "bonded": "Al to 2 Al and 2 Ru; C to 2 Ru; H to 1 Ru"}}, "at_the_top": {"bonds_to_the_slab_Å": {"Al1–Ru(s)": [2.43, 2.53], "Al1–Al(s)": [2.88, 2.93], "C2–Ru(s)": [2.26]}, "own_bonds_Å": {"Al1–C2": 2.39, "Al1–N10": 1.94, "C6–N10": 1.45, "Al1–C11": 2.35, "N10–C11": 1.34, "C11–C12": 1.49, "Al1–N16": 1.93, "C11–N16": 1.34, "N16–C17": 1.44}, "bader_charge_e": 0.78, "bader_charges_e": {"Al1": 2.06, "C2": -0.41, "C6": 0.36, "N10": -1.36, "C11": 0.98, "C12": 0.01, "N16": -1.36, "C17": 0.37}, "work_function_eV": {"clean": 4.91, "with_it": 3.53}, "d_band_centre_of_the_bonded_atoms_when_clean_eV": -0.83, "largest_move_of_a_slab_atom_Å": 0.21, "wavenumbers_cm-1": "73i 31 41 57 62 91 94 103 110 123 141 169 189 217 220 262 280 326 380 506 555 579 586 611 710 799 935 1008 1064 1085 1105 1124 1137 1191 1248 1347 1373 1383 1393 1402 1415 1426 1437 1440 1441 1445 1495 1508 2743 2888 2892 2894 2934 2943 2944 2956 2967 2984 3014 3053", "structure_Å": "Al1 0.00 0.00 1.99; C2 -1.44 -1.89 2.29; H3 -1.98 -2.86 2.17; H4 -2.14 -1.24 2.83; H5 -0.60 -2.15 2.96; C6 2.61 -0.67 3.73; H7 2.65 -1.29 4.64; H8 3.33 0.16 3.84; H9 2.96 -1.29 2.89; N10 1.27 -0.21 3.44; C11 0.61 0.72 4.14; C12 1.12 1.40 5.37; H13 0.30 1.61 6.07; H14 1.89 0.80 5.87; H15 1.57 2.37 5.09; N16 -0.54 1.03 3.53; C17 -1.45 2.07 3.96; H18 -1.93 1.82 4.92; H19 -0.95 3.05 4.06; H20 -2.24 2.18 3.21; Al(s) 1.65 -1.20 -0.05; Al(s) -1.75 1.20 -0.03; Ru(s) 0.86 1.29 -0.02; Ru(s) -0.97 -1.29 0.16"}}, "notes": ["In RPBE the top lies below the reactants or the products, so the barrier is only the rise to the higher of those."], "run_times": ["a search for a fragment's poses with the learned potential PET-MAD (84 atoms): 526 s on 16 vCPUs (Intel Xeon).", "a search for a step's saddles with the learned potential PET-MAD (84 atoms): 1,194 s on 16 vCPUs (Intel Xeon).", "rev-vdW-DF2 search for a saddle and its ends in our DFT code, with the learned potential PET-MAD choosing the steps (84 atoms): 499 s on 16 vCPUs (Intel Xeon).", "rev-vdW-DF2 relaxation of a slab in our DFT code (64 atoms): 22 s on 16 vCPUs (AMD EPYC).", "rev-vdW-DF2 single point on a slab in our DFT code, with a search for lower electronic states, 3 runs (64 to 84 atoms): 15 to 615 s each on 16 vCPUs (AMD EPYC, Intel Xeon).", "r²SCAN+rVV10 single point on a slab in our DFT code, with a search for lower electronic states, 2 runs (64 to 84 atoms): 193 to 202 s each on 16 vCPUs (Intel Xeon).", "optB88-vdW single point on a slab in our DFT code, with a search for lower electronic states, 2 runs (64 to 84 atoms): 29 to 30 s each on 16 vCPUs (AMD EPYC).", "RPBE single point on a slab in our DFT code, with a search for lower electronic states, 2 runs (64 to 84 atoms): 24 to 60 s each on 16 vCPUs (AMD EPYC, Intel Xeon).", "searches for saddles and their ends with a learned potential, and not DFT (84 atoms): 36 s on one shared H100.", "rev-vdW-DF2 force constants of an adsorbate by finite differences in our DFT code, 4 runs (84 atoms): 462 to 1,025 s each on 16 vCPUs (AMD EPYC, Intel Xeon)."]}